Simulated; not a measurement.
{"formula": "YMn3Al4O12", "space_group": "Im-3", "property": "Bader charges", "method": {"name": "r²SCAN+U (U = 1.7 eV on Mn), with Bader's analysis of the density", "program": "our DFT code", "known_error": "In our tests on over 100 crystals, our DFT code's and VASP's mean charges of an element differed by 0.01 e in the median, and by about 0.3 e at most, in perchlorates, where our DFT code's match a calculation with all the electrons."}, "notes": ["A Bader charge is not an oxidation state: in a salt it's usually smaller, and in an alloy it also counts how the atoms share the space.", "Our own script averages the atoms' charges, and gives any maximum of the density on a bond between two like atoms of a non-metal or metalloid to those atoms.", "The remaining notes are on the crystal's structure and ground state.", "In our tests on oxides, the gap in r²SCAN with a U missed measured ones by 0.5 eV on average, and was about as often too wide as too narrow.", "r²SCAN+U can choose the wrong magnetic order, or give one to a crystal that really has none."], "values": {"mean_charges_e": {"Y": 2.25, "Mn": 1.82, "Al": 2.59, "O": -1.51}, "mean_basin_volumes_Å3": {"Y": 11.4, "Mn": 8.4, "Al": 3.1, "O": 11.3}}, "structure": {"cell": {"a": 7.174}, "sites": [["Y", "2a", 0, 0, 0], ["Mn", "6b", 0, 0.5, 0.5], ["Al", "8c", 0.25, 0.25, 0.25], ["O", "24g", 0, 0.181, 0.3021]], "relaxed_in": "r²SCAN+U (U = 1.7 eV on Mn)", "starting_structure": "a calculated one from the Open Quantum Materials Database"}, "ground_state": {"method": "r²SCAN+U", "program": "our DFT code", "energy_above_hull_meV_per_atom": 2, "magnetic_order": "antiferromagnetic"}, "run_times": {"this_property": ["Our DFT code, r²SCAN+U single point with Bader charges (40 atoms, 108 k-points, spin-polarised): 23 s on 16 vCPUs (Intel Xeon)."]}}